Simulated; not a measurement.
{"formula": "C18H15ClN2", "space_group": "P-1", "property": "Bader charges", "method": {"name": "r²SCAN+rVV10, with Bader's analysis of the density", "program": "our DFT code", "known_error": "In our tests on over 100 crystals, our DFT code's and VASP's mean charges of an element differed by 0.01 e in the median, and by about 0.3 e at most, in perchlorates, where our DFT code's match a calculation with all the electrons."}, "notes": ["Sites are numbered by element in the order of the structure's list, and are given only where an element's atoms differ by 0.05 e or more.", "A Bader charge is not an oxidation state: in a salt it's usually smaller, and in an alloy it also counts how the atoms share the space.", "Our own script averages the atoms' charges, and gives any maximum of the density on a bond between two like atoms of a non-metal or metalloid to those atoms.", "The remaining notes are on the crystal's structure and ground state.", "In a crystal of molecules, the gap in r²SCAN+rVV10 was typically 35 to 45% narrower than by G₀W₀ in our tests."], "values": {"mean_charges_e": {"C": 0.11, "H": 0.05, "N": -1.28, "Cl": -0.25}, "charges_of_unlike_sites_e": {"C1": -0.03, "C2": -0.04, "C3": 0.72, "C4": 0.6, "C5": -0.03, "C6": 0.52, "C7": -0.03, "C8": -0.03, "C9": 0.0, "C10": -0.04, "C11": -0.02, "C12": 0.45, "C13": -0.02, "C14": -0.03, "C15": 0.0, "C16": -0.02, "C17": 0.0, "C18": 0.04, "H1": 0.05, "H2": 0.09, "H3": 0.03, "H4": 0.02, "H5": 0.07, "H6": 0.06, "H7": 0.05, "H8": 0.06, "H9": 0.06, "H10": 0.03, "H11": 0.05, "H12": 0.04, "H13": 0.04, "H14": 0.02, "H15": 0.09}, "mean_basin_volumes_Å3": {"C": 10.2, "H": 6.9, "N": 16.5, "Cl": 30.3}}, "structure": {"cell": {"a": 7.3, "b": 9.304, "c": 11.226, "alpha": 79.07, "beta": 75.08, "gamma": 76.96}, "sites": [["C", "2i", 0.0798, 0.2923, 0.4575], ["C", "2i", 0.1018, 0.1679, 0.5465], ["C", "2i", 0.2375, 0.8905, 0.6926], ["C", "2i", 0.2381, 0.7677, 0.795], ["C", "2i", 0.2128, 0.3822, 0.8315], ["C", "2i", 0.2263, 0.5207, 0.8593], ["C", "2i", 0.2567, 0.7875, 0.9126], ["C", "2i", 0.2202, 0.3809, 0.4196], ["C", "2i", 0.2605, 0.67, 0.0069], ["C", "2i", 0.2241, 0.2572, 0.9182], ["C", "2i", 0.2481, 0.529, 0.9806], ["C", "2i", 0.2615, 0.1309, 0.6015], ["C", "2i", 0.2756, 0.6901, 0.1325], ["C", "2i", 0.2575, 0.3983, 0.0676], ["C", "2i", 0.2476, 0.2631, 0.0383], ["C", "2i", 0.2647, 0.1241, 0.1304], ["C", "2i", 0.3823, 0.3451, 0.4703], ["C", "2i", 0.4003, 0.2226, 0.5614], ["H", "2i", 0.0083, 0.9005, 0.4212], ["H", "2i", 0.0468, 0.6787, 0.5822], ["H", "2i", 0.1416, 0.6764, 0.2013], ["H", "2i", 0.1522, 0.0615, 0.1353], ["H", "2i", 0.2051, 0.8667, 0.6091], ["H", "2i", 0.1958, 0.3785, 0.7391], ["H", "2i", 0.2026, 0.4801, 0.3523], ["H", "2i", 0.2683, 0.8969, 0.9265], ["H", "2i", 0.2165, 0.1517, 0.8934], ["H", "2i", 0.3024, 0.8009, 0.1314], ["H", "2i", 0.2745, 0.403, 0.1598], ["H", "2i", 0.2545, 0.1485, 0.2234], ["H", "2i", 0.3927, 0.609, 0.1644], ["H", "2i", 0.4038, 0.05, 0.1037], ["H", "2i", 0.495, 0.411, 0.4392], ["N", "2i", 0.2199, 0.6395, 0.7685], ["N", "2i", 0.2771, 0.0153, 0.6992], ["Cl", "2i", 0.4006, 0.8179, 0.3725]], "relaxed_in": "r²SCAN+rVV10", "starting_structure": "a measured one from the Crystallography Open Database"}, "ground_state": {"method": "r²SCAN+rVV10", "program": "our DFT code", "energy_above_hull_meV_per_atom": 214, "magnetic_order": "none"}, "notes_on_the_results": {"notes": ["The remaining notes are on the crystal's structure and ground state.", "Its volume ends 7% smaller than in the measured structure from which it began. The calculation leaves out thermal and zero-point expansion."]}, "run_times": {"this_property": ["Our DFT code, r²SCAN+rVV10 single point with Bader charges (72 atoms, 60 k-points): 21 s on 16 vCPUs (AMD EPYC)."]}}